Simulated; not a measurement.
{"formula": "KMnInCl4", "space_group": "P2_1/m", "property": "refractive index and optical absorption", "method": {"name": "r²SCAN+U+rVV10 by independent particles, moved to HSE06's gap, without excitons, local fields, phonons or spin–orbit coupling", "program": "dft", "known_error": "We have no test on magnets, and in our tests on 54 other crystals with direct gaps over 1.2 eV, it missed the refractive index measured below the gap by 3% on average."}, "notes": ["In a magnet one shift for all transitions is crude, and those within an ion's own shell, which colour many such crystals, are missing.", "Spin–orbit coupling, which is left out, may change the gap and this spectrum.", "The onsets share the error of HSE06's gap. We have no test on such salts of divalent manganese, and in our tests on ten ionic halides without moments, to which it gave 4 to 6 eV, HSE06 was 1.1 to 2.6 eV narrower than the measured band gap.", "The remaining notes are on the crystal's structure and ground state.", "In our tests on five chlorides and bromides, the gap in r²SCAN with a U was up to 1.5 eV too narrow.", "r²SCAN+U+rVV10 can choose the wrong magnetic order, or give one to a crystal that really has none."], "structure": {"cell": {"a": 7.05, "b": 6.963, "c": 8.68, "beta": 109.01}, "sites": [["K", "2e", 0.2152, 0.25, 0.0486], ["Mn", "2e", 0.7794, 0.25, 0.2087], ["In", "2e", 0.2751, 0.25, 0.5642], ["Cl", "2e", 0.5745, 0.25, 0.374], ["Cl", "2e", 0.5936, 0.25, 0.9288], ["Cl", "4f", -0.0129, 0.4949, 0.7369]], "relaxed_in": "r²SCAN+U+rVV10 (U = 1.7 eV on Mn)", "starting_structure": "a calculated one from the Alexandria database"}, "values": {"refractive_index_at_long_wavelengths": 1.82, "electronic_permittivity": 3.32, "refractive_index_at_589_nm": 1.87, "refractive_index_at_589_nm_by_polarisation": {"along b": 1.85, "nearly perpendicular to the bc plane": 1.88, "at 5° from c": 1.9}, "birefringence_at_long_wavelengths": 0.049, "birefringence_at_589_nm": 0.055, "abbe_number": 22, "onset_of_direct_absorption_at_1_per_μm_eV": 4.49, "onset_above_band_gap_eV": 0.1, "onset_of_direct_absorption_at_10_per_μm_eV": 4.62, "direct_absorption_at_589_nm_per_μm": 0, "efficiency_of_an_ideal_solar_cell_0.5_μm_thick_by_direct_absorption_percent": 0.0}, "ground_state": {"method": "r²SCAN+U+rVV10", "program": "dft", "energy_above_hull_meV_per_atom": 80, "magnetic_order": "antiferromagnetic"}, "notes_on_the_results": {"notes": ["Every transition is moved up by 0.59 eV, which makes the least direct gap 4.48 eV, as in HSE06. The band gap in HSE06 is 4.39 eV, and without phonons nothing is absorbed between the two.", "The transition across r²SCAN+U+rVV10's least direct gap is weak: its Kane energy 2|p|²/m is 0.88 eV, as a mean over polarisations. The first transition at that point whose mean Kane energy is 1 eV or more lies 0.29 eV higher.", "Some polarisation reaches 1 per μm at 4.48 eV, and at 4.58 eV all of them do, a spread of 0.09 eV. The first polarisation lies at 12° from c and the last at 11° from a, 88° apart.", "Up to 11 eV, the mean ε₂, smoothed by 0.1 eV, has peaks of 3.9 at 6.0 eV and 3.7 at 6.8 eV."]}, "run_times": {"this_property": ["HSE06 single point with band energies (28 atoms, 9 k-points, bands at 11 k-points, spin-polarised): 68 s on 32 vCPUs (AMD EPYC).", "r²SCAN+U+rVV10 single point with independent-particle optics (28 atoms, 48 k-points, 24-point k-mesh for the optics, 292 bands, k·p interpolation between the k-points, spin-polarised): 2.2 min on 16 vCPUs (AMD EPYC).", "r²SCAN+U+rVV10 single point with independent-particle optics (28 atoms, 48 k-points, 1 k-point for the optics, 89 empty bands, spin-polarised): 2.0 min on 16 vCPUs (AMD EPYC).", "Together these used 1.7 vCPU-hours."]}}